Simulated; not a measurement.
{"formula": "FeCr(PO4)2", "space_group": "R3", "property": "band gap and magnetic moments under pressure", "method": {"name": "r²SCAN+U (U = 2.5 eV on Fe and 1 eV on Cr), from cells of slightly less and more volume with the shape and atoms relaxed, at 0 K", "program": "dft", "known_error": "In our tests of r²SCAN on nine mostly stiff crystals without moments, the gap's dE/d ln V was on average 1.0 eV from the measured one and its dE/dP 7 meV per GPa, though a soft crystal's error per GPa can be many times that, and those tests say nothing of a magnet's slopes."}, "notes": ["The remaining notes are on the crystal's structure and ground state.", "In our tests on oxides, the gap in r²SCAN with a U missed measured ones by 0.5 eV on average, and was about as often too wide as too narrow.", "r²SCAN+U can choose the wrong magnetic order, or give one to a crystal that really has none."], "caution": "Some of these results are doubtful; see the notes after them.", "structure": {"cell": {"a": 8.532, "c": 19.987}, "sites": [["Fe", "3a", 0, 0, 0], ["Fe", "3a", 0, 0, 0.2078], ["Fe", "3a", 0, 0, 0.5005], ["Cr", "3a", 0, 0, 0.3537], ["Cr", "3a", 0, 0, 0.7126], ["Cr", "3a", 0, 0, 0.8549], ["P", "9b", 0.0002, 0.7003, 0.1035], ["P", "9b", 0.0365, 0.3692, 0.2712], ["O", "9b", 0.0102, 0.2021, 0.6663], ["O", "9b", 0.0077, 0.1752, 0.283], ["O", "9b", 0.0097, 0.8038, 0.166], ["O", "9b", 0.0064, 0.8332, 0.7822], ["O", "9b", 0.14, 0.4591, 0.2081], ["O", "9b", 0.1397, 0.6802, 0.7081], ["O", "9b", 0.1668, 0.4897, 0.5922], ["O", "9b", 0.1663, 0.6745, 0.0915]], "relaxed_in": "r²SCAN+U (U = 2.5 eV on Fe and 1 eV on Cr)", "starting_structure": "a calculated one from the Materials Project"}, "values": {"gap_slope_with_pressure_meV_per_GPa": 38.1, "gap_slope_with_log_volume_eV": -6.07, "least_direct_gap_slope_with_log_volume_eV": null, "log_moment_slope_with_log_volume": 0.15, "hydrostatic_bulk_modulus_GPa": 159}, "ground_state": {"method": "r²SCAN+U", "program": "dft", "energy_above_hull_meV_per_atom": 44, "band_gap_eV": 2.11, "magnetic_order": "ferrimagnetic"}, "notes_on_the_results": {"notes": ["With 2% less and more volume (steps of 0.02 in ln V), and the shape and atoms relaxed, in the same magnetic order, the pressure changes by +3.34 and −3.04 GPa, which is a bulk modulus of 159 GPa. Each 1% of volume changes a by 0.27% and c by 0.46%.", "The r²SCAN+U gap changes by +117 meV when squeezed and by −126 meV when stretched, so dE/d ln V is −6.07 eV and dE/dP is 38.1 meV per GPa.", "The least direct gap changes by +79 meV when squeezed and by −99 meV when stretched. Those make no single slope. The squeezed side alone gives a dE/d ln V of −3.93 eV and the stretched side −4.97, and neither counts as a result.", "The integral of the spin density's size, which is 0.66 μB per atom, changes by −0.29% when squeezed and by +0.30% when stretched, so d ln m/d ln V is 0.15. The net moment doesn't change."]}, "run_times": {"this_property": ["r²SCAN+U relaxation in a fixed cell, 5 runs (36 atoms, 98 k-points, spin-polarised): from 68 s (5 steps) to 3.0 min (6 steps) on 16 vCPUs, summing to 8.5 min.", "r²SCAN+U single point with band energies, 3 runs (36 atoms, 98 k-points, spin-polarised): from 56 s (bands at 18 k-points) to 70 s (bands at 34 k-points) on 16 vCPUs (Intel Xeon), summing to 3.1 min.", "Together these used 3.1 vCPU-hours."]}}